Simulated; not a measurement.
{"formula": "MnRhCuGa", "space_group": "F-43m", "property": "relaxed structure and formation energy", "method": {"name": "r²SCAN", "program": "dft", "known_error": "On magnetic metals in our tests, it missed measured formation enthalpies by 0.08 eV per atom and volumes by 2% on average. Its competing phases and elements may have used any of our builds. Put on one zero, their energies agreed within 0.13 meV per atom in nine of ten, but about one magnetic run in fifty ended in another state."}, "notes": ["A learned potential took the relaxation's first steps, and DFT finished it. No distortion of lower symmetry was looked for, except any that an order of spins or orbitals brings, so the crystal may be unstable against one.", "The hull is built from a list of measured and predicted phases of these elements, in the same method. Most of those were relaxed by a learned potential and then loosely by DFT, which in a few left the potential's cell as it was.", "In our tests the cohesive energies of 22 transition metals missed by 0.4 eV per atom on average, and a compound carries its elements' errors in proportion.", "The states at the Fermi level are averaged over about 0.1 eV.", "Our list of phases has no other structure of this formula, so none was compared.", "r²SCAN can give a metal moments that are too large, or that the real one lacks, and can choose the wrong order."], "caution": "Some of these results are doubtful; see the notes after them.", "structure": {"cell": {"a": 5.99}, "sites": [["Mn", "4a", 0, 0, 0], ["Rh", "4c", 0.25, 0.25, 0.25], ["Cu", "4d", 0.75, 0.75, 0.75], ["Ga", "4b", 0.5, 0.5, 0.5]], "relaxed_in": "r²SCAN", "before_relaxation": {"source": "a calculated one from the Open Quantum Materials Database", "space_group": "F-43m", "cell": {"a": 6.018}, "sites": [["Mn", "4a", 0, 0, 0], ["Rh", "4c", 0.25, 0.25, 0.25], ["Cu", "4d", 0.75, 0.75, 0.75], ["Ga", "4b", 0.5, 0.5, 0.5]]}}, "values": {"formation_energy_eV_per_atom": -0.381, "energy_above_hull_meV_per_atom": 70, "cohesive_energy_eV_per_atom": 4.23, "band_gap_eV": 0.0, "states_at_fermi_level_per_eV_per_atom": 0.39, "unenhanced_sommerfeld_coefficient_mJ_per_K2_per_mol_of_atoms": 0.93, "density_g_per_cm3": 9.0, "volume_Å3_per_atom": 13.43, "magnetic_order": "antiferromagnetic", "kind_of_order_is_decided_in_this_method": true, "net_moment_μB_per_formula_unit": 0.0, "dimensions_of_bonding": 3, "is_polar": false, "nearest_neighbours_Å": {"Mn–Cu": 2.59, "Mn–Rh": 2.59, "Rh–Ga": 2.59}, "neighbours": {"Mn": "4 Rh at 2.59 Å, 4 Cu at 2.59 Å and 6 Ga at 2.99 Å", "Rh": "4 Mn at 2.59 Å, 4 Ga at 2.59 Å and 6 Cu at 2.99 Å", "Cu": "4 Mn at 2.59 Å, 4 Ga at 2.59 Å and 6 Rh at 2.99 Å", "Ga": "4 Rh at 2.59 Å, 4 Cu at 2.59 Å and 6 Mn at 2.99 Å"}, "lowest_mixture_of_other_formulas": [{"formula": "Mn2Cu3Ga", "space_group": "R-3m", "share_of_atoms": 0.5, "formation_energy_eV_per_atom": -0.174, "structure_is_from": "the Materials Project"}, {"formula": "MnRh3Ga2", "space_group": "P-3m1", "share_of_atoms": 0.5, "formation_energy_eV_per_atom": -0.729, "structure_is_by_analogy": true}], "energy_above_that_mixture_meV_per_atom": 70}, "notes_on_the_results": {"notes": ["The formation energy is relative to antiferromagnetic δ-Mn (lower in r²SCAN than its usual form), fcc Rh, fcc Cu and α-Ga.", "In its magnetic order, a distortion strains the crystal by up to 0.2% and shifts atoms by up to 0.03 Å, which is averaged out in the structure that is given."]}, "run_times": {"relaxation_and_ground_state": ["The learned potential PET-OMat, first guess at the structure, which DFT may not use (4 atoms): 8 s on 4 vCPUs (Intel Xeon).", "r²SCAN single point, 9 runs (spin-polarised): from 4 s (4 atoms, 6×6×6 k-mesh) to 39 s (16 atoms, 216 k-points, light settings) on 4 vCPUs (AMD EPYC), summing to 2.5 min.", "r²SCAN relaxation (4 atoms, 9×9×9 k-mesh, spin-polarised, 5 steps): 12 s on 4 vCPUs (AMD EPYC).", "r²SCAN relaxation, 2 runs (spin-polarised): 12 s (4 atoms, 16×16×16 k-mesh, 4 steps) and 12 s (8 atoms, 392 k-points, 5 steps) on 16 vCPUs (AMD EPYC).", "r²SCAN single point with band energies (8 atoms, 864 k-points, bands at 213 k-points, spin-polarised): 20 s on 16 vCPUs (AMD EPYC).", "Together these used 23 vCPU-minutes."]}}